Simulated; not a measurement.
{"formula": "Sr4SbPO", "space_group": "I4mm", "property": "Mössbauer parameters", "of": {"nucleus": "121Sb"}, "method": {"name": "r²SCAN+rVV10", "program": "dft", "known_error": "In our tests its isomer shifts missed 16 measured ones by 0.5 mm/s on average, and its quadrupole couplings missed 83 measured ones of various elements, three of them Sb's, by 10% in the median."}, "notes": ["The parameters are for atoms at rest. Velocities are for the γ ray of 37.13 keV. The coupling is eQVzz, for the ground level's tabulated quadrupole moment Q of −543 mb (Stone, IAEA, INDC(NDS)-0833, 2021).", "The isomer shift is against InSb, from the density at the nucleus by a straight line that is fitted to the measured shifts of 16 sites. In our tests that line put InSb itself at +0.47 mm/s, and not at zero. How well it ranks similar crystals hasn't been tested.", "Spin–orbit coupling is left out, which can move the gradients at and beside Sb. In our tests it moved some heavy elements' by next to nothing, and Bi's in Bi₂Se₃ by over half.", "The remaining notes are on the crystal's structure and ground state.", "The gap in r²SCAN+rVV10 is typically 20 to 30% too narrow, by our tests.", "With spin–orbit coupling a gap in r²SCAN+rVV10 is usually too narrow, so it needn't be nearer the real one than the gap without."], "structure": {"cell": {"a": 4.847, "c": 16.954}, "sites": [["Sr", "2a", 0, 0, 0], ["Sr", "2a", 0, 0, 0.3536], ["Sr", "4b", 0, 0.5, 0.1599], ["Sb", "2a", 0, 0, 0.8045], ["P", "2a", 0, 0, 0.5336], ["O", "2a", 0, 0, 0.1452]], "relaxed_in": "r²SCAN+rVV10", "starting_structure": "a calculated one from the Open Quantum Materials Database"}, "values": {"sites": {"Sb": {"isomer_shift_mm_per_s": 1.67, "quadrupole_coupling_mm_per_s": 1.54, "Vzz_1e21_V_per_m2": -3.51, "asymmetry": 0, "Vzz_axis": "along c (towards a neighbouring Sr)"}}}, "ground_state": {"method": "r²SCAN+rVV10", "program": "dft", "energy_above_hull_meV_per_atom": 2, "magnetic_order": "none"}, "notes_on_the_results": {"notes": ["By Löwdin's projections, Sb's valence shell holds 1.44 s and 4.06 p electrons, of which the p orbital along the axis of Vzz holds 1.36 electrons, and the two across it 1.35 each on average. These counts move charge from anions to cations, so they compare only between sites with like neighbours, and to about 0.03 electron. In our tests an imbalance of under 0.2 electron followed the gradient poorly. In a few test crystals an s electron was worth about −19 mm/s of shift, and a p electron +1."]}, "run_times": {"this_property": ["r²SCAN+rVV10 single point with electric field gradients (7 atoms, 243 k-points): 13 s on 4 vCPUs (AMD EPYC).", "r²SCAN+rVV10 single point (7 atoms, 243 k-points): 16 s on 4 vCPUs (AMD EPYC).", "Together these used 1.9 vCPU-minutes."]}}